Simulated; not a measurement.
{"formula": "KEuPSe4", "space_group": "P2_1/m", "property": "orbital make-up of the electronic states", "method": {"name": "r²SCAN+rVV10, with Löwdin's projections of the states", "program": "our DFT code", "known_error": "In our tests on 61 crystals, our DFT code and VASP agreed within 0.05 eV on a centre and 1 point on a share nine times in ten, but another choice of orbitals often changes a share by 10 to 60% of itself, and typically moves a centre by 0.1 eV, or by 0.3 for an early metal's d and 0.7 for a metal's p."}, "notes": ["Our DFT code projects the states on free atoms' orbitals, made orthogonal by Löwdin's method, and our own script averages over energy, so counts and shares are approximate.", "A shell's centre is the mean energy of the middle 80% of its filled states, over all its element's atoms, and its marks are the means around their 10% and 90% points. Its count includes its share of the bonds, so a formally empty shell has one too.", "Energies are from the valence-band top, and states are counted down to −12 eV, or −17 for K 3p, Eu 5d, P 3p and Se 4p. A shell may have gaps between its marks, so its centre is a mean and needn't be a level. Weight in a distant band can pull a mark far out, and the centre too.", "The shares of the highest filled and the lowest empty state are means over any states that are degenerate with them. Those within 0.3 eV can differ, since a flatter band nearby can outweigh that state.", "The rest of the states lies in shells that aren't named, such as most elements' outer s, or in no orbital, as between the atoms. Most metals' empty p shells aren't projected on, so their neighbours' counts and shares take in part of that weight.", "The d shell of Eu is wide enough to take in part of the neighbours' states, so its weight in the filled states can be too high.", "These states are calculated without spin–orbit coupling, which would split Eu 4f and Se 4p.", "The remaining notes are on the crystal's structure and ground state.", "r²SCAN can make the volume of a compound of divalent Eu 5% too small.", "r²SCAN puts europium's filled 4f states too high, so the real gap may be much wider than r²SCAN's.", "r²SCAN+rVV10 can choose the wrong magnetic order, or give one to a crystal that really has none."], "caution": "The crystal's structure or ground state is in some doubt; see the notes after the results.", "values": {"filled_shells": {"K 3p": {"electrons_per_atom": 6.0, "centre_eV": -15.11, "lower_mark_eV": -15.2, "upper_mark_eV": -14.9}, "Eu 5d": {"electrons_per_atom": 1.4, "centre_eV": null, "lower_mark_eV": null, "upper_mark_eV": -2.3}, "Eu 4f": {"electrons_per_atom": 6.9, "centre_eV": -0.07, "lower_mark_eV": -0.1, "upper_mark_eV": 0.0}, "P 3p": {"electrons_per_atom": 2.9, "centre_eV": null, "lower_mark_eV": null, "upper_mark_eV": -5.8}, "Se 4p": {"electrons_per_atom": 4.6, "centre_eV": -3.62, "lower_mark_eV": -6.8, "upper_mark_eV": -2.2}}, "shares_within_0.3_eV_of_the_valence_band_top_percent": {"Eu 4f": 97, "Se 4p": 2, "the rest": 1}, "shares_within_0.3_eV_of_the_conduction_band_bottom_percent": {"Se 4p": 44, "Eu 4f": 13, "Eu 5d": 7, "P 3p": 1, "the rest": 34}, "shares_of_the_highest_filled_state_percent": {"Eu 4f": 96, "Se 4p": 3}, "shares_of_the_lowest_empty_state_percent": {"Eu 4f": 43, "Se 4p": 30, "Eu 5d": 4, "the rest": 24}}, "structure": {"cell": {"a": 6.797, "b": 6.902, "c": 8.912, "beta": 107.77}, "sites": [["K", "2e", 0.2266, 0.25, 0.4308], ["Eu", "2e", 0.2715, 0.25, 0.9512], ["P", "2e", 0.702, 0.25, 0.8044], ["Se", "2e", 0.8787, 0.25, 0.0586], ["Se", "2e", 0.9021, 0.25, 0.6514], ["Se", "4f", 0.4938, 0.5042, 0.7583]], "relaxed_in": "r²SCAN+rVV10", "starting_structure": "a measured one from the Crystallography Open Database"}, "ground_state": {"method": "r²SCAN+rVV10", "program": "our DFT code", "energy_above_hull_meV_per_atom": 13, "magnetic_order": "antiferromagnetic", "kind_of_order_is_decided_in_this_method": false}, "notes_on_the_results": {"notes": ["Part of Eu 5d lies far down, among the s bands, which pull its lower mark down to −14.6 eV, and can pull its centre too, which comes out at −5.35 eV, so neither is given as a value.", "Part of P 3p lies far down, among the s bands, which pull its lower mark down to −14.2 eV, and can pull its centre too, which comes out at −8.07 eV, so neither is given as a value.", "The highest energy at which K 3p holds most of the states is −15.01 eV, and the next band begins 0.60 eV above that.", "The remaining notes are on the crystal's structure and ground state.", "The magnetic order is undecided, since the lowest states are too close to rank with confidence."]}, "run_times": {"this_property": ["Our DFT code, r²SCAN+rVV10 single point with density of states (28 atoms, 45 k-points, 324-point k-mesh for the density of states, spin-polarised): 7.0 min on 16 vCPUs (AMD EPYC)."]}}